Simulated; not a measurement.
{"formula": "GaAlAs2", "space_group": "R3m", "property": "core-level binding energy in X-ray photoemission", "of": {"line": "Ga 2p3/2"}, "method": {"name": "HSE06 without the valence electrons' spin–orbit coupling, with a core electron taken out of one atom in a supercell of 48 atoms, and the valence electrons relaxed (ΔSCF)", "program": "dft", "known_error": "In our tests without moments, this calculation in HSE06 put 15 measured lines of elements past Ti too low by 0.4 to 2.8 eV, so only differences between one element's crystals should be set against measurements."}, "notes": ["The hole leaves the supercell charged. The DFT code adds 0.20 eV for its periodic images, with the electrons' permittivity of 9.7 to 9.9 that it gives in r²SCAN.", "Counted from the valence band's top, an energy tells as much of that top as of the atom's charge, and a spectrum that is counted from the Fermi level would lie higher.", "The energies are the calculation's own, with no measured line to set their scale. In the supercell, the DFT code's search for a lower state of the electrons was off. Satellites, vibrations and surfaces are left out.", "The remaining notes are on the crystal's structure and ground state.", "The gap in r²SCAN is typically 20 to 30% too narrow, by our tests."], "structure": {"cell": {"a": 4.012, "c": 19.652}, "sites": [["Ga", "3a", 0, 0, 0], ["Al", "3a", 0, 0, 0.4995], ["As", "3a", 0, 0, 0.125], ["As", "3a", 0, 0, 0.6247]], "relaxed_in": "r²SCAN", "starting_structure": "a calculated one from the Materials Project"}, "values": {"binding_energy_from_the_valence_band_top_eV": 1113.58, "counted_from": "the valence band's top"}, "ground_state": {"method": "r²SCAN", "program": "dft", "energy_above_hull_meV_per_atom": 3, "magnetic_order": "none"}, "notes_on_the_results": {"notes": ["The same calculation in plain r²SCAN gives 1119.20 eV. Part of that difference is the core's own, and alike in all of the element's crystals."]}, "run_times": {"this_property": ["HSE06 single point (4 atoms, 96 k-points): 16 s on 16 vCPUs (AMD EPYC).", "r²SCAN DFPT permittivity and Born charges with their ground state (4 atoms, 196 k-points, 1,323-point k-mesh for the density and further k-points of its own for the field's response): 60 s on 4 vCPUs (AMD EPYC).", "pydefect, image-charge correction: 2 s on 4 vCPUs (AMD EPYC).", "HSE06 ΔSCF core-level binding energy from a ground state and a spin-polarised core-hole run (48 atoms, 8 k-points): 34 min on 32 vCPUs (Intel Xeon).", "r²SCAN single point (4 atoms, 96 k-points): 9 s on 4 vCPUs (AMD EPYC).", "r²SCAN ΔSCF core-level binding energy from a ground state and a spin-polarised core-hole run (48 atoms, 8 k-points): 98 s on 16 vCPUs (AMD EPYC).", "Together these used 19 vCPU-hours."]}}